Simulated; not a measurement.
{"formula": "RbOH", "space_group": "P2_1/m", "property": "band gap under pressure", "method": {"name": "r²SCAN, from cells of slightly less and more volume with the shape and atoms relaxed, at 0 K", "program": "dft", "known_error": "In our tests of r²SCAN on nine mostly stiff crystals without moments, the gap's dE/d ln V was on average 1.0 eV from the measured one and its dE/dP 7 meV per GPa, though a soft crystal's error per GPa can be many times that."}, "notes": ["The remaining notes are on the crystal's structure and ground state.", "A real form can lie above another if it is made at high pressure or temperature. DFT can also misrank two forms, as r²SCAN puts rutile above anatase, and hcp Co above bcc.", "The gap in r²SCAN is typically 20 to 30% too narrow, by our tests."], "caution": "The crystal's structure or ground state is in some doubt; see the notes after the results.", "structure": {"cell": {"a": 4.157, "b": 4.181, "c": 5.968, "beta": 103.64}, "sites": [["Rb", "2e", 0.1746, 0.25, 0.2877], ["O", "2e", 0.323, 0.25, 0.7678], ["H", "2e", 0.4761, 0.25, 0.9165]], "relaxed_in": "r²SCAN", "starting_structure": "a calculated one from the Materials Project"}, "values": {"gap_slope_with_pressure_meV_per_GPa": 162, "gap_slope_with_log_volume_eV": -3.29, "least_direct_gap_slope_with_log_volume_eV": -3.51, "hydrostatic_bulk_modulus_GPa": 20.3}, "ground_state": {"method": "r²SCAN", "program": "dft", "energy_above_hull_meV_per_atom": 16, "band_gap_eV": 3.91, "magnetic_order": "none"}, "notes_on_the_results": {"notes": ["With 2% less and more volume (steps of 0.02 in ln V), and the shape and atoms relaxed, the pressure changes by +0.42 and −0.39 GPa, which is a bulk modulus of 20.3 GPa. Each 1% of volume changes a by 0.23%, b by 0.31% and c by 0.43%, and the angles too.", "The r²SCAN gap changes by +66 meV when squeezed and by −65 meV when stretched, so dE/d ln V is −3.29 eV and dE/dP is 161.6 meV per GPa.", "The least direct gap changes by +71 meV when squeezed and by −70 meV when stretched, so its dE/d ln V is −3.51 eV and its dE/dP is 172.7 meV per GPa.", "The remaining notes are on the crystal's structure and ground state.", "The crystal lies 16 meV per atom above another structure of this formula, one from the Materials Project in space group Cmc2_1."]}, "run_times": {"this_property": ["r²SCAN relaxation in a fixed cell, 7 runs (6 atoms, 400 k-points): from 5 s (1 step) to 8 s (5 steps) on 16 vCPUs, summing to 47 s.", "r²SCAN single point with band energies, 3 runs (6 atoms, 90 k-points, bands at 100 k-points): 7 to 9 s each on 4 vCPUs (Intel Xeon), summing to 25 s.", "Together these used 14 vCPU-minutes."]}}